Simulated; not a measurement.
{"formula": "Ag2CdSiTe3S", "space_group": "Cm", "property": "surface energy and band edges", "of": {"face": "(0 0 1)", "terminations": ["half a plane of Ag, with 2 Te at 1.74 Å beneath it as cut", "half a plane of Ag, with Te at 1.27 Å beneath it as cut"]}, "method": {"name": "r²SCAN+rVV10 on a slab", "program": "dft"}, "notes": ["The cut leaves half of one plane on each side, and a face that ends in a whole plane can have very different values.", "The cut breaks 8.1 Ag–Te (2.75 to 2.79 Å) and 2.7 Ag–S (2.51 Å) bonds per nm², for the two new faces together.", "The slab's two sides differ, so its energy and stress are their means, and any pair of numbers is in the order of the terminations.", "The slab is bare and stoichiometric. A learned potential (PET-OMat) chose its cut.", "The values leave out spin–orbit coupling.", "The remaining notes are on the crystal's structure and ground state.", "r²SCAN+rVV10 puts Cu's and Ag's filled d levels too high, so such a compound's gap is typically 0.6 to 1.1 eV too narrow, and can close."], "caution": "Some of these results are doubtful; see the notes after them.", "values": {"mean_surface_energy_J_per_m2": null, "ionisation_energy_eV": null, "electron_affinity_eV": null}, "structure": {"cell": {"a": 8.512, "b": 8.705, "c": 7.389, "beta": 124}, "sites": [["Ag", "4b", 0, 0.221, 0], ["Cd", "2a", 0.5042, 0, 0.465], ["Si", "2a", 0.0198, 0, 0.4628], ["Te", "2a", 0.6597, 0, 0.2077], ["Te", "4b", 0.1175, 0.2275, 0.7153], ["S", "2a", 0.1288, 0, 0.2621]], "relaxed_in": "r²SCAN+rVV10", "starting_structure": "a calculated one from the Open Quantum Materials Database", "slab": {"atoms": 32, "thickness_A": 24.5, "surface_cell": {"a": 6.09, "b": 6.09, "gamma": 91.3}}}, "ground_state": {"method": "r²SCAN+rVV10", "program": "dft", "energy_above_hull_meV_per_atom": 63, "magnetic_order": "none"}, "notes_on_the_results": {"notes": ["As cut, the slab has an electric field inside, from a polar cut or from charge that passes between its sides, and it wasn't relaxed. Another termination of this face needn't have one. Such a field tilts a slab's levels, and makes its energy depend on its thickness. So its figures are unreliable, and none is given as a value."], "on_the_method": {"known_error": "None applies, since it gives no value."}}, "run_times": {"this_property": ["The learned potential PET-OMat, first guess at the structure, which DFT may not use (8 atoms): 12 s on 4 vCPUs (Intel Xeon).", "The learned potential PET-OMat, screening and relaxations of candidate slabs, 4 runs (at most 128 atoms): from 55 s (1 face) to 3.2 min (13 faces) on 16 vCPUs (AMD EPYC), summing to 6.8 min.", "r²SCAN+rVV10 single point, 16 runs: from 21 s (16 atoms, 84 k-points) to 4.5 min (64 atoms, 40 k-points, cell with vacuum) on 16 vCPUs, summing to 27 min.", "r²SCAN+rVV10 single point, 3 runs: from 13 s (8 atoms, 128 k-points) to 94 s (24 atoms, 16 k-points, cell with vacuum) on 4 vCPUs, summing to 2.2 min.", "r²SCAN+rVV10 relaxation in a fixed cell, 5 runs (6 k-points, cell with vacuum): from 71 s (48 atoms, 7 steps) to 3.6 min (64 atoms, 12 steps) on 16 vCPUs (AMD EPYC), summing to 10 min.", "r²SCAN+rVV10 single point with band energies, 2 runs (64 atoms, 12 k-points, bands at 17 k-points, cell with vacuum): 3.1 to 3.3 min each on 16 vCPUs (AMD EPYC).", "r²SCAN+rVV10 single point with band energies, 2 runs (8 atoms, bands at 1 k-point): 15 s (75 k-points) and 16 s (80 k-points) on 4 vCPUs (AMD EPYC).", "r²SCAN+rVV10 relaxation in a fixed cell (24 atoms, 9 k-points, cell with vacuum, 6 steps): 2.6 min on 4 vCPUs (Intel Xeon 6975P-C).", "HSE06 single point with band energies (8 atoms, 75 k-points, bands at 3 k-points): 26 s on 16 vCPUs (AMD EPYC).", "HSE06 single point (8 atoms, 75 k-points): 58 s on 16 vCPUs (AMD EPYC).", "Together these used 14 vCPU-hours.", "These runs were for 5 cuts of its faces together."]}}